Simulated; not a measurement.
{"formula": "MgPd2In2", "space_group": "P-3m1", "property": "relaxed structure and formation energy", "method": {"name": "r²SCAN", "program": "dft", "known_error": "On alloys and other crystals with few anions or none in our tests, it missed measured formation enthalpies by 0.05 eV per atom and volumes by 1.5% on average. Its competing phases and elements may have used one too. Put on one zero, their energies agreed within 0.13 meV per atom in nine of ten, but about one magnetic run in fifty ended in another state."}, "notes": ["A learned potential took the relaxation's first steps, and DFT finished it. No distortion of lower symmetry was looked for, except any that an order of spins or orbitals brings, so the crystal may be unstable against one.", "The hull is built from a list of measured and predicted phases of these elements, in the same method. Most of those were relaxed by a learned potential and then loosely by DFT, which in a few left the potential's cell as it was.", "In our tests the cohesive energies of 22 transition metals missed by 0.4 eV per atom on average, and a compound carries its elements' errors in proportion.", "The states at the Fermi level are averaged over about 0.1 eV.", "The formation energy is relative to hcp Mg, fcc Pd (ferromagnetic in r²SCAN, unlike the real metal; the moments lower that metal by about 10 meV per Pd atom) and tetragonal In.", "Our list of phases has no other structure of this formula, so none was compared."], "structure": {"cell": {"a": 4.505, "c": 5.493}, "sites": [["Mg", "1a", 0, 0, 0], ["Pd", "2d", "1/3", "2/3", 0.1504], ["In", "2d", "1/3", "2/3", 0.6508]], "relaxed_in": "r²SCAN", "before_relaxation": {"source": "a calculated one from the Alexandria database", "space_group": "P-3m1", "cell": {"a": 4.535, "c": 5.558}, "sites": [["Mg", "1a", 0, 0, 0], ["Pd", "2d", "1/3", "2/3", 0.1488], ["In", "2d", "1/3", "2/3", 0.6495]]}}, "values": {"formation_energy_eV_per_atom": -0.617, "energy_above_hull_meV_per_atom": 0, "cohesive_energy_eV_per_atom": 3.56, "band_gap_eV": 0.0, "states_at_fermi_level_per_eV_per_atom": 0.32, "unenhanced_sommerfeld_coefficient_mJ_per_K2_per_mol_of_atoms": 0.77, "density_g_per_cm3": 8.03, "volume_Å3_per_atom": 19.31, "magnetic_order": "none", "dimensions_of_bonding": 3, "is_polar": false, "nearest_neighbours_Å": {"Mg–Pd": 2.73, "Pd–In": 2.74}, "neighbours": {"Mg": "6 Pd at 2.73 Å and 6 In at 3.23 Å", "Pd": "3 Mg at 2.73 Å, 5 In (1 at 2.74, 1 at 2.75 and 3 at 2.82 Å) and 3 Pd at 3.08 Å", "In": "5 Pd (1 at 2.74, 1 at 2.75 and 3 at 2.82 Å), 3 In at 3.08 Å and 3 Mg at 3.23 Å"}, "lowest_mixture_of_other_formulas": [{"formula": "MgPd6In8", "space_group": "R-3", "share_of_atoms": 0.6, "formation_energy_eV_per_atom": -0.586, "structure_is_from": "Alexandria"}, {"formula": "Mg2Pd3In", "space_group": "P-3m1", "share_of_atoms": 0.24, "formation_energy_eV_per_atom": -0.709, "structure_is_from": "OQMD"}, {"formula": "Mg2PdIn", "space_group": "P4/mmm", "share_of_atoms": 0.16, "formation_energy_eV_per_atom": -0.461, "structure_is_from": "Alexandria"}], "energy_above_that_mixture_meV_per_atom": -22}, "notes_on_the_results": {"notes": ["The relaxed crystal is itself among the listed phases, one from Alexandria.", "No lower state came from starting with parallel spins."]}, "run_times": {"relaxation_and_ground_state": ["The learned potential PET-MAD, first guess at the structure, which DFT may not use (5 atoms): 10 s on 4 vCPUs (AMD EPYC).", "r²SCAN single point, 5 runs (5 atoms): from 7 s (5×5×5 k-mesh, spin-polarised) to 16 s (972 k-points) on 4 vCPUs (AMD EPYC), summing to 53 s.", "r²SCAN relaxation (5 atoms, 448 k-points, 4 steps): 14 s on 4 vCPUs (AMD EPYC).", "r²SCAN relaxation (5 atoms, 972 k-points, 4 steps): 8 s on 16 vCPUs (AMD EPYC).", "r²SCAN single point with band energies (5 atoms, 525 k-points, bands at 231 k-points): 20 s on 4 vCPUs (AMD EPYC).", "Together these used 8.6 vCPU-minutes."]}}